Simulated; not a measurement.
{"formula": "Ba5V2O4S8", "space_group": "Cmce", "property": "electric field gradients and quadrupole couplings", "method": {"name": "r²SCAN", "program": "dft", "known_error": "In our tests on 74 crystals, 83 quadrupole couplings of various elements lay typically 10% from the measured ones, and within 25% four times in five, though small ones can be far off."}, "notes": ["The gradients are for atoms at rest. Vzz is the tensor's principal value of largest size. A coupling is the size of eQVzz/h, for the isotope's tabulated quadrupole moment Q (Stone, IAEA, INDC(NDS)-0833, 2021). A site's number counts its element's sites in the structure's order.", "The remaining notes are on the crystal's structure and ground state.", "The gap in r²SCAN is typically 20 to 30% too narrow, by our tests."], "caution": "Some of these results are doubtful; see the notes after them.", "structure": {"cell": {"a": 9.867, "b": 18.455, "c": 10.089}, "sites": [["Ba", "4a", 0, 0, 0], ["Ba", "8e", 0.25, 0.195, 0.25], ["Ba", "8f", 0, 0.108, 0.5861], ["V", "8f", 0, 0.2148, 0.974], ["O", "8f", 0, 0.2072, 0.3907], ["O", "8f", 0, 0.2407, 0.1326], ["S", "16g", 0.1073, 0.0392, 0.3007], ["S", "16g", 0.1796, 0.1506, 0.9291]], "relaxed_in": "r²SCAN", "starting_structure": "a calculated one from the Open Quantum Materials Database"}, "values": {"sites": {"Ba1": {"Vzz_1e21_V_per_m2": -4.62, "asymmetry": 0.52, "isotope": "137Ba", "quadrupole_coupling_size_MHz": 26.4, "highest_NQR_line_MHz": 13.8}, "Ba2": {"Vzz_1e21_V_per_m2": -8.4, "asymmetry": 0.47, "isotope": "137Ba", "quadrupole_coupling_size_MHz": 47.9, "highest_NQR_line_MHz": 24.8}, "Ba3": {"Vzz_1e21_V_per_m2": -10.7, "asymmetry": 0.44, "isotope": "137Ba", "quadrupole_coupling_size_MHz": 61.1, "highest_NQR_line_MHz": 31.5}, "V": {"Vzz_1e21_V_per_m2": 2.64, "asymmetry": 0.28, "Vzz_axis": "along a", "isotope": "51V", "quadrupole_coupling_size_MHz": 3.32, "highest_NQR_line_MHz": 0.705}, "O1": {"Vzz_1e21_V_per_m2": -2.21, "asymmetry": 0.9, "isotope": "17O", "quadrupole_coupling_size_MHz": 1.37, "highest_NQR_line_MHz": 0.368}, "O2": {"Vzz_1e21_V_per_m2": 1.68, "asymmetry": 0.75, "isotope": "17O", "quadrupole_coupling_size_MHz": 1.04, "highest_NQR_line_MHz": 0.286}, "S1": {"Vzz_1e21_V_per_m2": 25.6, "asymmetry": 0.1, "isotope": "33S", "quadrupole_coupling_size_MHz": 42.9, "highest_NQR_line_MHz": 21.5}, "S2": {"Vzz_1e21_V_per_m2": 2.15, "asymmetry": 0.7, "isotope": "33S", "quadrupole_coupling_size_MHz": 3.6, "highest_NQR_line_MHz": 1.94}}}, "ground_state": {"method": "r²SCAN", "program": "dft", "energy_above_hull_meV_per_atom": 0, "magnetic_order": "none"}, "notes_on_the_results": {"notes": ["By Löwdin's projections, V's d orbitals hold 3.49 electrons, and dxy + dx²−y² − (dxz + dyz)/2 − dz² is −0.05, with z along the axis of Vzz. These counts move charge from anions to cations, so they compare only between sites with like neighbours, and to about 0.03 electron. A positive imbalance makes Vzz more positive, but uneven p orbitals, which aren't counted, often outweigh it.", "Where the asymmetry is near 1, Vzz's sign and axis say little."]}, "run_times": {"this_property": ["r²SCAN single point with electric field gradients (38 atoms, 48 k-points): 17 s on 16 vCPUs (AMD EPYC).", "r²SCAN single point (38 atoms, 48 k-points): 39 s on 16 vCPUs (AMD EPYC).", "Together these used 15 vCPU-minutes."]}}